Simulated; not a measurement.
{"material": "amorphous Zr₄₄Ta₂₈Mg₁₅Y₁₃ oxide", "family": "amorphous high-κ oxides", "design": {"base": "Zr", "second": "Y", "second_percent": 13, "third": "Mg", "third_percent": 15, "fourth": "Ta", "fourth_percent": 28, "nitrogen": 0}, "nominal_atomic_percent": {"Mg": 5.13, "O": 65.81, "Ta": 9.57, "Y": 4.44, "Zr": 15.04}, "method": "One cell of this glass, which learned potentials quenched from the melt and DFT then relaxed. One cell's values scatter about the glass's. Springs kept the hot anions from pairing. So fast a quench leaves more disorder than a real glass has, and the composition may really crystallise or unmix. VASP then calculated the cells in r²SCAN+rVV10 at one k-point, without spin. A cell counts as relaxed if no force is over 0.15 eV/Å. A learned potential proposes how the ions follow a strain or a field, and directions in which it slides are pinned. That can leave one cell's modulus a fifth too high. The moduli are Voigt's averages, an upper bound. Neighbours are counted within 1.32 times the cation's usual distance to its three nearest anions, and their means are over the cations. The mean bond length averages each kind of bond's median. The formation energy is from the elements' crystals and molecules, whose runs had their own cutoff and k-meshes, with no correction. The electrons' responses are plain r²SCAN's. The spectrum is of independent electrons on a finer mesh, with the empty bands raised by HSE06's shift. Tauc's line is fitted where α is 30,000 to 200,000 per cm, and no gap is given where it ends well below the cells' lowest transitions. The index is at 633 nm, from ε∞ in a finite field, with that spectrum's dispersion.", "check_against_measurements": {"summary": "Against measurements on dense films and bulk glasses of oxides and oxynitrides, this method's mean error, and its root-mean-square error in a change, were: density 1% low and 5% (45 cases); Young's modulus 18% low and 21% (29 cases); index 1% high and 3% (34 cases); dielectric constant κ 3% low and 37% (76 cases); Tauc gap 13% low and 23% (31 cases, and 1 with no value). Over amorphous materials of all sorts, they were 1% high and 2% for 50 bond lengths, and 1% high and 13% for 53 coordination numbers. No formation energy or thermal conductivity was compared.", "properties": {"density": {"bar": "met", "least_change_taken_as_resolved": "12%"}, "Young's modulus": {"bar": "missed, with an error in a change of 21% (23% among films), against a bar of 11% and 64% for predicting no change", "least_change_taken_as_resolved": "26%"}, "refractive index": {"bar": "missed, with an error in a change of 4.1% among films, against a bar of 3.5% and 19% for predicting no change", "least_change_taken_as_resolved": "7%"}, "dielectric constant κ": {"bar": "missed, with an error in a change of 37% (45% among films), against a bar of 15% and 90% for predicting no change", "least_change_taken_as_resolved": "57%"}, "Tauc gap": {"bar": "missed, with an error in a change of 23%, against a bar of 9% and 39% for predicting no change", "least_change_taken_as_resolved": "26%"}, "mean bond length": {"bar": "missed, with an error in a change of 2.7% among films, against a bar of 2% and 22% for predicting no change", "least_change_taken_as_resolved": "4%"}, "mean coordination number": {"bar": "missed, with an error in a change of 13% (15% among films), against a bar of 10% and 69% for predicting no change", "least_change_taken_as_resolved": "17%"}}}, "known_limit": "In the comparison with measurements, five of nine films with much La or Zr had a calculated κ of 1.6 to 1.8 times the measured one, though two of LaLuO₃ had a third too little. So a rise in κ that comes from adding either may not be real.", "atoms_in_the_cell": {"Mg": 5, "O": 65, "Ta": 9, "Y": 5, "Zr": 15}, "density_g_per_cm3": 6.043, "youngs_modulus_gpa": 105.156, "mean_coordination": 6.118, "mean_bond_length_angstrom": 2.11, "formation_energy_ev_per_atom": -3.419, "static_dielectric_constant": 19.625, "refractive_index": 2.075, "tauc_gap_ev": 4.985, "bulk_modulus_gpa": 105.801, "shear_modulus_gpa": 39.404, "electronic_dielectric_constant": 4.162, "hse06_gap_between_levels_at_gamma_ev": 4.709, "failures": [], "structure_from_the_learned_potential": {"cubic_cell_side_angstrom": 10.863, "positions_angstrom": {"Mg": [[0.86, 6.668, 9.998], [10.372, 3.596, 4.566], [9.47, 2.767, 10.669], [4.527, 2.131, 5.484], [3.278, 1.082, 1.031]], "O": [[7.918, 9.066, 2.868], [3.079, 2.018, 10.168], [0.52, 2.375, 0.256], [4.811, 10.171, 7.507], [1.783, 5.673, 6.853], [5.667, 0.951, 9.451], [8.986, 5.149, 3.762], [10.349, 10.824, 6.687], [7.233, 0.721, 2.75], [6.952, 6.27, 10.281], [7.502, 2.72, 10.22], [2.5, 2.812, 7.861], [9.123, 6.98, 1.75], [4.048, 5.973, 3.345], [8.761, 4.434, 0.543], [7.517, 5.834, 6.954], [7.972, 7.605, 4.977], [6.203, 3.096, 4.59], [1.75, 7.352, 3.283], [8.015, 0.763, 8.337], [5.415, 0.524, 4.675], [10.484, 0.708, 4.064], [4.665, 6.122, 6.442], [5.917, 3.002, 1.402], [10.059, 6.405, 8.609], [5.521, 8.558, 4.874], [5.078, 0.268, 1.411], [7.973, 10.734, 5.364], [1.678, 10.698, 0.678], [10.161, 10.505, 9.831], [3.123, 10.127, 9.459], [9.903, 4.679, 6.156], [3.947, 6.65, 9.208], [6.404, 5.687, 4.489], [4.847, 5.249, 0.635], [2.059, 1.399, 2.673], [3.884, 9.62, 3.268], [3.158, 8.364, 6.364], [10.523, 9.842, 2.329], [3.085, 7.618, 0.923], [3.659, 3.457, 4.434], [9.027, 1.266, 1.027], [4.979, 2.37, 7.365], [7.579, 3.133, 7.08], [5.921, 7.929, 1.903], [3.131, 3.9, 1.985], [5.285, 8.753, 9.815], [7.282, 10.207, 0.064], [8.683, 2.611, 4.728], [8.352, 8.667, 9.288], [1.165, 2.675, 5.127], [1.648, 8.223, 8.797], [5.728, 4.085, 9.227], [3.072, 0.797, 6.195], [10.81, 3.136, 2.671], [10.301, 2.551, 8.762], [10.668, 7.576, 5.791], [1.223, 0.631, 8.585], [6.83, 5.246, 2.067], [1.304, 4.972, 3.665], [1.728, 4.688, 9.533], [1.783, 9.968, 4.652], [0.34, 8.429, 0.055], [0.711, 5.732, 0.919], [6.566, 8.104, 7.594]], "Ta": [[6.253, 7.159, 5.929], [6.547, 2.511, 8.454], [2.043, 3.194, 3.425], [10.825, 6.121, 6.86], [6.658, 4.445, 0.274], [7.294, 1.321, 4.492], [1.208, 9.815, 9.898], [9.923, 0.739, 8.33], [1.454, 2.847, 9.507]], "Y": [[9.132, 9.067, 0.768], [9.471, 9.401, 4.491], [2.775, 6.577, 5.069], [3.688, 4.8, 8.114], [1.878, 9.247, 2.43]], "Zr": [[2.443, 5.975, 1.975], [3.862, 9.939, 5.317], [3.596, 0.977, 8.322], [7.564, 6.971, 3.046], [1.003, 0.705, 5.505], [5.127, 4.342, 3.028], [6.857, 1.163, 0.706], [9.99, 5.104, 1.968], [10.8, 1.072, 2.015], [7.797, 4.41, 5.408], [7.974, 6.869, 8.685], [6.634, 9.897, 8.937], [3.678, 8.451, 8.342], [4.941, 7.215, 0.233], [5.823, 9.819, 2.79]]}}, "structure_relaxed_by_dft": {"cubic_cell_side_angstrom": 10.814, "positions_angstrom": {"Mg": [[0.839, 6.635, 9.957], [10.343, 3.588, 4.566], [9.427, 2.737, 10.615], [4.514, 2.161, 5.471], [3.271, 1.088, 1.001]], "O": [[7.905, 9.027, 2.867], [3.047, 2.018, 10.087], [0.518, 2.368, 0.258], [4.809, 10.153, 7.442], [1.792, 5.612, 6.816], [5.6, 0.97, 9.399], [8.969, 5.135, 3.772], [10.252, 10.692, 6.64], [7.212, 0.711, 2.759], [6.945, 6.277, 10.291], [7.481, 2.707, 10.178], [2.396, 2.792, 7.792], [9.114, 6.951, 1.751], [4.007, 5.976, 3.346], [8.745, 4.416, 0.54], [7.475, 5.813, 6.927], [7.954, 7.576, 5.0], [6.186, 3.096, 4.57], [1.699, 7.311, 3.216], [7.943, 0.783, 8.303], [5.387, 0.55, 4.684], [10.428, 0.717, 4.077], [4.617, 6.062, 6.379], [5.895, 2.984, 1.393], [10.004, 6.367, 8.605], [5.529, 8.552, 4.838], [5.05, 0.255, 1.423], [7.905, 10.656, 5.374], [1.692, 10.633, 0.633], [10.11, 10.451, 9.802], [3.102, 10.062, 9.359], [9.872, 4.645, 6.163], [4.012, 6.585, 9.155], [6.372, 5.676, 4.461], [4.835, 5.247, 0.732], [2.051, 1.373, 2.644], [3.866, 9.556, 3.266], [3.165, 8.318, 6.323], [10.485, 9.809, 2.329], [3.077, 7.605, 0.886], [3.645, 3.455, 4.394], [8.977, 1.253, 1.029], [4.889, 2.471, 7.364], [7.517, 3.09, 7.026], [5.911, 7.876, 1.914], [3.115, 3.877, 1.955], [5.236, 8.769, 9.797], [7.255, 10.153, 0.039], [8.665, 2.605, 4.712], [8.317, 8.674, 9.11], [1.175, 2.661, 5.111], [1.663, 8.124, 8.748], [5.736, 4.113, 9.227], [3.064, 0.829, 6.152], [10.751, 3.102, 2.672], [10.251, 2.516, 8.712], [10.668, 7.518, 5.762], [1.191, 0.563, 8.468], [6.856, 5.199, 2.088], [1.263, 4.949, 3.625], [1.715, 4.717, 9.469], [1.758, 9.913, 4.658], [0.32, 8.371, 0.049], [0.73, 5.679, 0.892], [6.404, 8.023, 7.601]], "Ta": [[6.197, 7.126, 5.899], [6.499, 2.506, 8.435], [2.026, 3.174, 3.395], [10.795, 6.085, 6.867], [6.671, 4.425, 0.291], [7.267, 1.319, 4.506], [1.203, 9.74, 9.823], [9.853, 0.693, 8.277], [1.414, 2.881, 9.446]], "Y": [[9.097, 9.038, 0.78], [9.461, 9.352, 4.516], [2.699, 6.566, 5.025], [3.699, 4.746, 8.032], [1.879, 9.221, 2.414]], "Zr": [[2.466, 5.953, 1.921], [3.853, 9.913, 5.293], [3.551, 0.982, 8.27], [7.557, 6.941, 3.051], [0.996, 0.696, 5.531], [5.106, 4.355, 3.002], [6.823, 1.145, 0.725], [9.982, 5.091, 1.979], [10.742, 1.07, 2.021], [7.769, 4.394, 5.383], [7.926, 6.839, 8.651], [6.584, 9.866, 8.853], [3.702, 8.377, 8.285], [4.946, 7.199, 0.223], [5.82, 9.754, 2.807]]}}, "run_times": ["melt and quench on the learned potential PET-MAD-S 1.6 (with VASP's single points, to correct its pressure), 6 runs (99 to 100 atoms): 5,459 to 7,669 s each on 4 vCPUs (AMD EPYC).", "r²SCAN+rVV10 relaxation in VASP, 6 runs (99 to 100 atoms): 318 to 908 s each on 16 vCPUs (AMD EPYC, Intel Xeon).", "r²SCAN response to a field in VASP, 4 runs (99 to 100 atoms): 1,763 to 2,539 s each on 16 vCPUs (AMD EPYC).", "r²SCAN+rVV10 force constants in VASP, 4 runs (99 to 100 atoms): 457 to 819 s each on 16 vCPUs (AMD EPYC, Intel Xeon).", "r²SCAN+rVV10 elastic constants in VASP, 6 runs (99 to 100 atoms): 689 to 1,576 s each on 16 vCPUs (AMD EPYC).", "HSE06 levels in VASP, 4 runs (99 to 100 atoms): 202 to 326 s each on 16 vCPUs (AMD EPYC).", "r²SCAN optical spectrum in VASP, 4 runs (99 to 100 atoms): 569 to 991 s each on 16 vCPUs (AMD EPYC, Intel Xeon)."]}